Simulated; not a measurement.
{"formula": "SbF5", "space_group": "C2/c", "property": "orbital make-up of the electronic states", "method": {"name": "r²SCAN+rVV10, with Löwdin's projections of the states", "program": "our DFT code", "known_error": "In our tests on 61 crystals, our DFT code and VASP agreed within 0.05 eV on a centre and 1 point on a share nine times in ten, but another choice of orbitals often changes a share by 10 to 60% of itself, and typically moves a centre by 0.1 eV, or by 0.3 for an early metal's d and 0.7 for a metal's p."}, "notes": ["Our DFT code projects the states on free atoms' orbitals, made orthogonal by Löwdin's method, and our own script averages over energy, so counts and shares are approximate.", "A shell's centre is the mean energy of the middle 80% of its filled states, over all its element's atoms, and its marks are the means around their 10% and 90% points. Its count includes its share of the bonds, so a formally empty shell has one too.", "What a shell has below the lowest energy that is counted, as in the 2s bands of N, O and F, is left out, so its count can be short.", "Energies are from the valence-band top, and states are counted down to −12 eV, or −17 for Sb 5s. A shell may have gaps between its marks, so its centre is a mean and needn't be a level. Weight in a distant band can pull a mark far out, and the centre too.", "The shares of the highest filled and the lowest empty state are means over any states that are degenerate with them. Those within 0.3 eV can differ, since a flatter band nearby can outweigh that state.", "The rest of the states lies in shells that aren't named, such as most elements' outer s, or in no orbital, as between the atoms.", "These states are calculated without spin–orbit coupling, which would split Sb 5p.", "The remaining notes are on the crystal's structure and ground state.", "The gap of a halide in r²SCAN+rVV10 is typically 25 to 35% too narrow, by our tests."], "structure": {"cell": {"a": 5.103, "b": 9.322, "c": 7.251, "beta": 106.2}, "sites": [["Sb", "4c", 0.25, 0.25, 0], ["F", "4e", 0, 0.6739, 0.25], ["F", "8f", 0.039, 0.1511, 0.4509], ["F", "8f", 0.1766, 0.4072, 0.1342]], "relaxed_in": "r²SCAN+rVV10", "starting_structure": "a calculated one from the Alexandria database"}, "values": {"filled_shells": {"Sb 5s": {"electrons_per_atom": 0.6, "centre_eV": -7.15, "lower_mark_eV": -7.9, "upper_mark_eV": -4.7}, "Sb 5p": {"electrons_per_atom": 0.8, "centre_eV": -3.79, "lower_mark_eV": -6.2, "upper_mark_eV": -1.7}, "F 2p": {"electrons_per_atom": 5.5, "centre_eV": -1.73, "lower_mark_eV": -4.5, "upper_mark_eV": -0.4}}, "shares_within_0.3_eV_of_the_valence_band_top_percent": {"F 2p": 100}, "shares_within_0.3_eV_of_the_conduction_band_bottom_percent": {"Sb 5s": 54, "F 2p": 37, "Sb 5p": 1, "the rest": 8}, "shares_of_the_highest_filled_state_percent": {"F 2p": 100}, "shares_of_the_lowest_empty_state_percent": {"Sb 5s": 55, "F 2p": 37, "the rest": 8}}, "ground_state": {"method": "r²SCAN+rVV10", "program": "our DFT code", "energy_above_hull_meV_per_atom": 10, "magnetic_order": "none"}, "notes_on_the_results": {"notes": ["The remaining notes are on the crystal's structure and ground state.", "The crystal's relaxation began in space group P2_1/c with 24 atoms in the primitive cell, and ended within 0.03 Å of the higher symmetry of space group C2/c.", "The crystal lies 10 meV per atom above another structure of this formula, one built by analogy with a form of BiF₅, in space group I4/m."]}, "run_times": {"this_property": ["Our DFT code, r²SCAN+rVV10 single point with density of states (12 atoms, 144 k-points, 1,352-point k-mesh for the density of states): 22 s on 16 vCPUs (AMD EPYC)."]}}